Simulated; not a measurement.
{"formula": "Sr2Ag3AuSb4", "space_group": "P-4m2", "property": "Mössbauer parameters", "of": {"nucleus": "197Au"}, "method": {"name": "r²SCAN+rVV10", "program": "dft", "known_error": "Those of linear gold(I) were 11 to 38% too small, and those of square-planar gold(III) up to 1.9 mm/s off, most of all where the measured one is near zero."}, "notes": ["Spin–orbit coupling is left out, which can move the gradients at and beside Au and Sb. In our tests it moved some heavy elements' by next to nothing, and Bi's in Bi₂Se₃ by over half."], "structure": {"cell": {"a": 4.668, "c": 11.749}, "sites": [["Sr", "2g", 0, 0.5, 0.2344], ["Ag", "1a", 0, 0, 0], ["Ag", "2g", 0, 0.5, 0.6394], ["Au", "1b", 0.5, 0.5, 0], ["Sb", "1c", 0.5, 0.5, 0.5], ["Sb", "1d", 0, 0, 0.5], ["Sb", "2g", 0, 0.5, 0.8662]], "relaxed_in": "r²SCAN+rVV10", "starting_structure": "a calculated one from the Alexandria database"}, "values": {"sites": {"Au": {"isomer_shift_mm_per_s": null, "quadrupole_splitting_mm_per_s": -0.56, "Vzz_1e21_V_per_m2": -5.27, "asymmetry": 0, "Vzz_axis": "along c"}}}, "ground_state": {"method": "r²SCAN+rVV10", "program": "dft", "energy_above_hull_meV_per_atom": 68, "magnetic_order": "none"}, "notes_on_the_results": {"notes": ["The parameters are for atoms at rest. Velocities are for the γ ray of 77.3 keV. The splitting has the sign of eQVzz, for the ground level's tabulated quadrupole moment Q of +547 mb (Stone, IAEA, INDC(NDS)-0833, 2021).", "At Au the isomer shift comes out as +0.55 mm/s.", "By Löwdin's projections in the DFT code, Au's d orbitals hold 9.72 electrons, and dxy + dx²−y² − (dxz + dyz)/2 − dz² is +0.03, with z along the axis of Vzz. These counts move charge from anions to cations, so they compare only between sites with like neighbours, and to about 0.03 electron. A positive imbalance makes Vzz more positive, but uneven p orbitals, which aren't counted, often outweigh it.", "The isomer shift is against a source in Pt, from the density at the nucleus by a straight line that is fitted to the measured shifts of 12 sites. It misses those by nearly a fifth of their range, so the shift isn't given as a value."]}, "run_times": {"this_property": ["r²SCAN+rVV10 single point with electric field gradients (10 atoms, 1,568 k-points): 3.7 min on 4 vCPUs (Intel Xeon).", "r²SCAN+rVV10 single point with electric field gradients on a coarser k-mesh as a check (10 atoms, 726 k-points): 3.8 min on 4 vCPUs (Intel Xeon).", "r²SCAN+rVV10 single point (10 atoms, 384 k-points): 67 s on 4 vCPUs (AMD EPYC).", "Together these used 34 vCPU-minutes."]}}